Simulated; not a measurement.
{"formula": "YbO2", "space_group": "C2/m", "property": "effective masses", "method": {"name": "r²SCAN without spin–orbit coupling or phonons, as the bare bands' conductivity masses, averaged over each edge's carriers at 300 K", "program": "The DFT code and BoltzTraP2 26.3.1"}, "notes": ["A carrier's mass is the harmonic mean over directions.", "The distance to the next band is the least at one k-point, among the states within 0.1 eV of the edge.", "Spin–orbit coupling on its heavy atoms can change the masses markedly.", "The moments are held in their order, which a real crystal may have lost at 300 K. Another order, even of nearly the same energy, can halve or double a heavy mass.", "Values are capped at 50 mₑ. A heavier mass is only rough, and the interpolation's noise can make it far too light.", "The remaining notes are on the crystal's structure and ground state.", "r²SCAN binds trivalent Yb too weakly, by about 0.6 eV for each Yb atom beyond its usual error, and divalent YbCl₂ by 0.4, in our tests against measurement. It also puts Yb's filled 4f levels too high, which narrows the gap of a compound of divalent Yb or closes it.", "Beside the open 4f shell of trivalent Ce, Eu or Yb, the gap in r²SCAN usually opens at the 4f levels, and was 4 to 8 times too narrow in our tests on five oxides.", "With spin–orbit coupling a gap in r²SCAN is usually too narrow, so it needn't be nearer the real one than the gap without.", "r²SCAN can choose the wrong magnetic order, or give one to a crystal that really has none."], "caution": "Some of these results are doubtful; see the notes after them.", "structure": {"cell": {"a": 6.429, "b": 3.75, "c": 6.128, "beta": 97.87}, "sites": [["Yb", "4i", 0.1964, 0, 0.2285], ["O", "4i", 0.1483, 0, 0.8562], ["O", "4i", 0.4135, 0, 0.5678]], "relaxed_in": "r²SCAN", "starting_structure": "a guess, made by putting other elements into another crystal's structure, and relaxing or resizing it with learned potentials"}, "values": {"electron_mass_mₑ": 29, "electron_masses_by_direction_mₑ": {"along b": 15, "at 2° from a": 30, "at 2° from the normal to the ab plane": "over 50"}, "electron_density_of_states_mass_mₑ": 16, "effective_density_of_conduction_states_at_300_K_per_cm3": 1.7e+21, "distance_to_the_next_conduction_band_of_its_spin_eV": 0.0, "hole_mass_mₑ": 13, "hole_masses_by_direction_mₑ": {"along b": 8.1, "along a": 9.8, "normal to the ab plane": "over 50"}, "hole_density_of_states_mass_mₑ": 8.7, "effective_density_of_valence_states_at_300_K_per_cm3": 6.5e+20, "distance_to_the_next_valence_band_of_its_spin_eV": 0.02}, "ground_state": {"method": "r²SCAN", "program": "dft", "energy_above_hull_meV_per_atom": 21, "magnetic_order": "antiferromagnetic"}, "notes_on_the_results": {"notes": ["Electrons: 15.3 mₑ along b, 29.5 at 2° from a and 290 at 2° from the normal to the ab plane, with a harmonic mean of 29.2. Their density-of-states mass, with all bands and valleys, is 16.5 mₑ. At the edge's own wavevector, the next band of its spin lies 0.03 eV higher. Among the states within 0.1 eV of the edge, that vertical distance falls to zero.", "Holes: 8.09 mₑ along b, 9.84 along a and 140 normal to the ab plane, with a harmonic mean of 12.9. Their density-of-states mass, with all bands and valleys, is 8.75 mₑ. At the edge's own wavevector, the next band of its spin lies 0.20 eV lower. Among the states within 0.1 eV of the edge, that vertical distance falls to about 0.02 eV.", "HSE06 puts a band edge in another valley, so the masses may differ from these.", "The gap of these bands, 0.87 eV, is well under HSE06's, 4.46, so their edges may be other states than the real ones, or have other shapes.", "The magnetic cell is twice as large as the crystal's primitive cell. That folds the bands, so the next band can be the same one, brought from another wavevector.", "The remaining notes are on the crystal's structure and ground state.", "Learned potentials relaxed some other structures of this formula and put them higher, and DFT didn't calculate them, so one may still be lower."], "on_the_method": {"known_error": "We have no test on magnets or on bands as narrow as its electrons' and holes', whose masses depend strongly on the functional, and whose real carriers often hop as small polarons."}}, "run_times": {"this_property": ["r²SCAN single point with band energies, 4 runs (12 atoms, 270 k-points, spin-polarised): from 22 s (bands at 87 k-points) to 62 s (bands at 320 k-points) on 16 vCPUs (Intel Xeon), summing to 2.6 min.", "BoltzTraP2, band interpolation and Boltzmann transport (12 atoms, 20 bands, 157 irreducible k-points): 10 s on 4 vCPUs (AMD EPYC).", "Together these used 42 vCPU-minutes."]}}